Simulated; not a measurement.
{"material": "amorphous SiO₂/largely crystalline HfO₂ with an oxide layer of 50% Li and 50% Sn, at 3.6×10¹⁴ cations/cm²", "family": "thinner and thicker dipole layers between amorphous silica and largely crystalline hafnia", "design": {"dopant": "Sn", "codopant": "Li", "share": 50, "cations": 4}, "added_cations_1e14_per_cm2": {"Li": 1.81, "Sn": 1.81}, "method": "Learned potentials made this structure. NEP89 quenched the two films, and PET-MAD relaxed them, and then, with every mass set to 25 u, melted the middle of the stack at 5000 K, held it at 3200 K for 4.5 ps, cooled it to 1400 K in 9 ps and then to 100 K, and relaxed it. r²SCAN at 500 eV (PAW, Γ point, dipole correction) then relaxed it for up to 12 steps, towards 0.12 eV/Å. Atoms tagged 0 stayed where the potentials put them, and those tagged 2 moved as one body. The undoped stacks' and crystalline oxides' values were calculated beforehand in the DFT code, with the same PAW files. A threshold shift is the vacuum step of a blank, which is the same stack with a layer of HfO₂, less this stack's. The blank's layer has as many cations as this one. What HSE06 adds to the blank is taken from a blank with eight. No cell was tested for whether bonds still join the silica to the hafnia.", "check_against_measurements": "At this dose the method failed its check. With La, Al and Y, mean shifts from the blank were 0.165 V off, where predicting no shift gives 0.166, though the three came out in the measured order. From the stack with no layer, which wasn't the check's zero, they were 0.05 V off. The measured values were interpolated or scaled from other doses, and the other elements and quantities are unchecked at this one. No measured shift was compared for Li. No measured shift was compared for Sn.", "limits": "There is no silicon channel, gate metal or fixed charge, and the layer was put at the interface by hand. The potentials have no explicit long-range electrostatics. PET-MAD's energies favour large dipoles more than r²SCAN's do, so it probably exaggerates differences between layers. The slab's free faces can set its gap. The melt's height is fixed by an assumed volume for each oxide, which the added thickness mostly repeats.", "note": "This is one small glass. Its step scatters from glass to glass by 0.6 to 1.2 V, depending on the layer, so only the mean of many is a prediction. A state's shares are as the DFT code divides it among the atoms, and another division would give other shares.", "zero_of_the_shifts": "The blank only adds HfO₂ to HfO₂, which should shift nothing, yet its vacuum step lies 0.21 ± 0.05 V from that of the stack with no layer, for an unknown cause. So the zero of these shifts is unsure by about that much, and those from the blank were mostly more negative than the measured ones.", "threshold_shift_of_all_cells_V": {"mean": -0.306, "standard_error": 0.077, "cells": 124, "mean_from_the_stack_with_no_layer": -0.094}, "r2SCAN": {"vacuum_step_hafnia_less_silica_eV": 0.216, "slab_gap_eV": 1.596, "highest_filled_state_shares": {"O": 0.96, "Si": 0.0, "Hf": 0.04, "Sn": 0.0, "Li": 0.0}, "lowest_empty_state_shares": {"O": 0.53, "Si": 0.09, "Hf": 0.02, "Sn": 0.36, "Li": 0.0}, "threshold_shift_V": -1.592, "largest_force_left_eV_per_angstrom": 0.152, "dopants": {"Li": {"effective_coordination_number": 2.66, "oxygen_bond_angstrom": 1.997, "share_of_its_oxygens_on_Si": 0.33, "share_of_its_oxygens_on_Hf": 1.0}, "Sn": {"effective_coordination_number": 4.88, "oxygen_bond_angstrom": 2.054, "share_of_its_oxygens_on_Si": 0.7, "share_of_its_oxygens_on_Hf": 0.4}}, "Si_O_Si_bridges": 40, "oxygens_on_one_Si": 15, "O_O_bonds": 0}, "structure_from_the_learned_potentials": {"cell_angstrom": [10.5, 10.5, 27.0], "elements": "O O O O Si O O Si O O O Si O O Si O O Si O O O O O O O O O O Si O Si O Si O O Si O Si O O O O Si O Si O O Si O O Si Si Si O O Si O O O O O Si Si O Si Si O Si Si Si O O O O O O O O O O Hf Hf Hf Hf Hf O Hf O O Hf Hf O O O O O O O O Hf O O O Hf Hf O Hf O O Hf Hf O Hf O O Hf O O O O O O Hf O O Hf Hf Hf O O Hf Hf Hf O Hf O O O O O O O O O Sn O Li O O O O Sn Li", "tags": "010000101011000010001100101101100111011101101010101010001111111000110110212121212221211122121222221122121221111222212111122112112111222211111221111111111", "positions_angstrom": [[1.927, 1.31, 7.403], [9.052, 0.406, 11.237], [3.949, 4.829, 5.632], [0.362, 1.265, 5.282], [1.901, 1.433, 5.77], [4.692, 8.739, 5.147], [8.39, 8.338, 12.303], [2.369, 4.428, 5.761], [4.113, 5.691, 12.202], [0.579, 6.617, 7.205], [10.368, 6.222, 12.876], [5.03, 6.767, 13.023], [9.398, 4.539, 6.983], [5.057, 4.369, 7.832], [8.849, 8.543, 5.827], [2.846, 0.21, 5.255], [1.484, 0.839, 11.896], [0.757, 1.27, 8.519], [10.086, 7.746, 5.106], [2.122, 8.178, 5.626], [6.416, 3.403, 14.284], [0.018, 6.585, 15.381], [7.41, 8.107, 5.194], [7.438, 3.297, 8.208], [5.113, 2.273, 9.374], [5.612, 6.641, 6.441], [4.586, 8.278, 9.569], [2.624, 8.948, 11.195], [5.364, 5.053, 6.401], [0.983, 3.907, 11.718], [4.149, 4.42, 11.162], [6.166, 9.104, 7.266], [8.04, 3.655, 6.731], [2.907, 4.512, 10.055], [0.336, 5.044, 9.348], [8.391, 7.696, 8.826], [9.86, 1.13, 7.714], [4.202, 0.658, 14.876], [3.856, 3.041, 11.965], [0.956, 2.593, 9.421], [2.357, 2.89, 5.208], [8.103, 6.243, 9.22], [9.106, 9.291, 11.249], [6.804, 4.389, 5.92], [1.362, 3.992, 10.142], [1.598, 4.3, 7.217], [4.506, 0.065, 11.157], [5.981, 8.136, 5.958], [6.688, 1.407, 11.244], [1.528, 5.65, 5.007], [5.508, 0.973, 10.26], [9.491, 1.085, 6.127], [5.928, 3.614, 8.969], [8.904, 10.156, 5.676], [3.611, 9.394, 7.453], [0.962, 7.053, 5.688], [6.426, 5.936, 13.34], [0.184, 8.977, 11.28], [8.45, 8.935, 9.78], [1.115, 10.484, 9.434], [5.62, 4.48, 10.358], [8.182, 1.631, 11.824], [4.223, 8.951, 11.039], [8.875, 8.168, 7.401], [4.966, 9.235, 8.344], [0.256, 5.11, 7.721], [5.134, 8.065, 12.025], [7.147, 4.826, 14.316], [3.306, 9.262, 5.854], [1.396, 10.024, 10.992], [5.76, 10.47, 9.033], [8.444, 2.309, 5.907], [2.403, 6.565, 21.931], [10.14, 9.526, 14.087], [2.398, 1.316, 21.934], [2.476, 10.318, 18.405], [5.9, 9.006, 21.99], [0.708, 4.451, 16.333], [4.148, 1.356, 19.98], [5.882, 0.268, 18.416], [9.401, 5.194, 20.46], [4.151, 2.609, 21.564], [0.652, 7.858, 21.561], [0.297, 4.77, 14.306], [7.649, 7.858, 21.561], [0.343, 2.559, 13.97], [0.514, 6.269, 17.446], [7.667, 7.958, 15.013], [7.65, 1.358, 19.979], [0.651, 2.608, 21.562], [0.729, 9.484, 17.725], [2.401, 9.006, 21.993], [5.542, 0.09, 14.107], [0.652, 4.08, 20.173], [0.647, 1.357, 19.978], [2.401, 3.757, 21.991], [9.399, 6.562, 21.932], [7.648, 6.608, 19.977], [8.686, 4.63, 13.778], [9.359, 7.778, 14.015], [5.899, 6.565, 21.932], [9.401, 3.754, 21.985], [9.935, 7.942, 17.717], [2.403, 10.444, 20.465], [10.117, 0.883, 14.753], [5.9, 1.316, 21.934], [5.9, 5.194, 20.461], [0.736, 0.171, 16.216], [3.047, 2.52, 17.518], [7.474, 4.654, 17.654], [4.042, 0.876, 17.74], [7.65, 9.331, 20.174], [5.901, 10.445, 20.464], [9.401, 9.002, 21.985], [5.901, 3.756, 21.988], [7.74, 0.92, 17.79], [4.148, 6.606, 19.975], [7.323, 5.316, 15.85], [6.996, 10.368, 16.228], [4.908, 1.759, 15.883], [5.796, 5.401, 18.383], [4.15, 4.079, 20.174], [4.15, 7.856, 21.562], [3.876, 9.996, 15.993], [5.341, 7.976, 17.154], [7.651, 2.609, 21.562], [5.953, 8.754, 15.456], [2.68, 4.032, 16.371], [4.151, 9.329, 20.175], [2.076, 7.761, 17.246], [6.868, 1.588, 14.94], [4.085, 6.602, 17.797], [9.402, 10.444, 20.462], [0.654, 9.33, 20.175], [2.401, 5.194, 20.461], [7.65, 4.081, 20.173], [4.586, 7.532, 14.395], [2.33, 5.326, 18.234], [4.035, 5.426, 16.258], [9.309, 5.256, 18.286], [9.415, 10.464, 18.368], [9.401, 1.312, 21.934], [0.65, 6.605, 19.977], [7.083, 2.771, 17.464], [8.99, 5.098, 11.569], [8.708, 1.603, 15.961], [2.96, 8.324, 15.516], [8.209, 1.309, 13.44], [8.71, 3.069, 11.383], [2.927, 1.197, 14.141], [2.276, 4.132, 14.302], [2.125, 2.509, 12.862], [8.244, 7.895, 18.537]]}, "structure_after_r2SCAN": {"cell_angstrom": [10.5, 10.5, 27.0], "elements": "O O O O Si O O Si O O O Si O O Si O O Si O O O O O O O O O O Si O Si O Si O O Si O Si O O O O Si O Si O O Si O O Si Si Si O O Si O O O O O Si Si O Si Si O Si Si Si O O O O O O O O O O Hf Hf Hf Hf Hf O Hf O O Hf Hf O O O O O O O O Hf O O O Hf Hf O Hf O O Hf Hf O Hf O O Hf O O O O O O Hf O O Hf Hf Hf O O Hf Hf Hf O Hf O O O O O O O O O Sn O Li O O O O Sn Li", "tags": "010000101011000010001100101101100111011101101010101010001111111000110110212121212221211122121222221122121221111222212111122112112111222211111221111111111", "positions_angstrom": [[1.927, 1.31, 7.403], [8.995, 0.694, 11.132], [3.949, 4.829, 5.632], [0.362, 1.265, 5.282], [1.901, 1.433, 5.77], [4.692, 8.739, 5.147], [8.17, 8.64, 12.167], [2.369, 4.428, 5.761], [4.073, 5.812, 12.109], [0.579, 6.617, 7.205], [10.148, 6.416, 12.551], [4.947, 6.902, 12.978], [9.398, 4.539, 6.983], [5.057, 4.369, 7.832], [8.849, 8.543, 5.827], [2.846, 0.21, 5.255], [1.439, 1.02, 11.864], [0.757, 1.27, 8.519], [10.086, 7.746, 5.106], [2.122, 8.178, 5.626], [6.261, 3.582, 14.125], [-0.184, 6.775, 15.161], [7.41, 8.107, 5.194], [7.438, 3.297, 8.208], [5.026, 2.256, 9.237], [5.612, 6.641, 6.441], [4.488, 8.325, 9.571], [2.538, 9.036, 11.257], [5.364, 5.053, 6.401], [0.779, 4.039, 11.592], [4.108, 4.494, 11.149], [6.166, 9.104, 7.266], [8.04, 3.655, 6.731], [2.878, 4.577, 10.016], [0.303, 5.053, 9.342], [8.691, 7.808, 8.937], [9.86, 1.13, 7.714], [4.051, 0.829, 14.818], [3.698, 3.161, 11.97], [0.954, 2.615, 9.388], [2.357, 2.89, 5.208], [8.607, 6.409, 9.622], [9.033, 9.576, 11.225], [6.804, 4.389, 5.92], [1.374, 4.006, 10.071], [1.598, 4.3, 7.217], [4.385, 0.164, 11.069], [5.981, 8.136, 5.958], [6.584, 1.575, 11.136], [1.528, 5.65, 5.007], [5.436, 1.011, 10.188], [9.491, 1.085, 6.127], [5.901, 3.586, 8.954], [8.904, 10.156, 5.676], [3.611, 9.394, 7.453], [0.962, 7.053, 5.688], [6.373, 6.117, 13.235], [0.087, 9.198, 11.394], [8.594, 9.174, 9.675], [1.103, 10.505, 9.452], [5.581, 4.434, 10.35], [8.062, 1.888, 11.702], [4.131, 9.043, 11.023], [8.875, 8.168, 7.401], [4.966, 9.235, 8.344], [0.256, 5.11, 7.721], [5.08, 8.204, 11.998], [7.077, 4.95, 14.139], [3.306, 9.262, 5.854], [1.352, 10.155, 11.044], [5.798, 10.442, 9.054], [8.444, 2.309, 5.907], [2.2, 6.683, 21.813], [9.811, 9.713, 14.034], [2.196, 1.434, 21.816], [2.287, 10.451, 18.278], [5.697, 9.123, 21.872], [0.465, 4.62, 16.261], [3.944, 1.473, 19.862], [5.684, 0.395, 18.292], [9.198, 5.312, 20.342], [3.948, 2.727, 21.446], [0.449, 7.975, 21.444], [0.121, 4.938, 14.326], [7.446, 7.976, 21.444], [0.174, 2.742, 13.877], [0.3, 6.455, 17.393], [7.432, 8.104, 14.902], [7.447, 1.476, 19.861], [0.448, 2.725, 21.445], [0.514, 9.64, 17.65], [2.198, 9.124, 21.876], [5.359, 0.315, 13.974], [0.449, 4.197, 20.056], [0.444, 1.475, 19.86], [2.198, 3.875, 21.874], [9.196, 6.68, 21.814], [7.445, 6.726, 19.859], [8.588, 4.723, 13.473], [9.07, 7.965, 13.885], [5.696, 6.682, 21.814], [9.198, 3.871, 21.867], [9.704, 8.082, 17.618], [2.2, 10.562, 20.347], [9.967, 1.047, 14.708], [5.697, 1.434, 21.816], [5.697, 5.312, 20.343], [0.587, 0.311, 16.115], [2.846, 2.68, 17.459], [7.312, 4.786, 17.526], [3.843, 1.033, 17.681], [7.447, 9.449, 20.056], [5.698, 10.562, 20.346], [9.198, 9.12, 21.867], [5.698, 3.874, 21.871], [7.533, 1.056, 17.699], [3.945, 6.724, 19.857], [7.395, 5.374, 15.671], [6.812, 10.527, 16.099], [4.752, 1.93, 15.813], [5.627, 5.528, 18.242], [3.947, 4.197, 20.056], [3.947, 7.974, 21.444], [3.756, 10.121, 15.887], [5.19, 8.099, 17.075], [7.448, 2.727, 21.444], [5.734, 8.936, 15.398], [2.486, 4.21, 16.375], [3.948, 9.447, 20.057], [1.835, 7.91, 17.131], [6.697, 1.777, 14.854], [3.957, 6.71, 17.708], [9.199, 10.562, 20.344], [0.451, 9.448, 20.057], [2.198, 5.312, 20.344], [7.447, 4.198, 20.055], [4.424, 7.634, 14.326], [2.146, 5.465, 18.098], [3.898, 5.521, 16.173], [9.121, 5.374, 18.172], [9.207, 10.599, 18.24], [9.198, 1.43, 21.817], [0.447, 6.723, 19.859], [6.911, 2.911, 17.277], [9.304, 5.065, 11.44], [8.543, 1.734, 15.856], [2.723, 8.499, 15.487], [8.076, 1.647, 13.304], [8.486, 3.337, 11.041], [2.707, 1.38, 14.2], [2.071, 4.368, 14.224], [1.991, 2.679, 12.908], [7.996, 8.06, 18.46]]}, "run_times": ["melt and quench of 2 cells with the learned potential PET-MAD, 64 runs (153 atoms): 2,410 to 6,810 s each on 4 vCPUs (AMD EPYC, Intel Xeon).", "r²SCAN relaxation, 128 runs (153 atoms): 100 to 807 s each on 16 vCPUs (AMD EPYC, Intel Xeon).", "HSE06 single point, 4 runs (153 atoms): 536 to 932 s each on 16 vCPUs (AMD EPYC, Intel Xeon)."]}